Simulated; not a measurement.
{"series": "Hyperfine couplings: added H atoms in amorphous In–Ga–Zn oxide (In:Ga:Zn = 1:3:2)", "what_changes": "the site", "about": "These values are gathered from the members' own records, and the series may have further members that aren't given here. A pair of members is compared in the methods that have both. The methods disagree on it if two put it in opposite orders, each by more than any stated margin, and it's otherwise too close to tell if one is within that margin. Signs are counted likewise. A percentage is null where the mean size is within the margin. Agreement between methods doesn't show that they're right.", "quantities": [{"quantity": "the standard deviation of the whole ESR pattern at charge 0 (with a neutral H atom or a hole on O), in mT", "methods_and_checks": ["Plane-wave PAW DFT in VASP 6.6.1, with the potentials In_d, Ga_d_GW, Zn, O and H, at 450 eV, in a periodic amorphous cell of about 72 metal atoms, made self-consistent at the one k-point (¼, ¼, ¼). Each run begins with a rough one in PBEsol, which in a charged cell gives a BRMIX warning, as it starts from neutral atoms. Every run is a single point at a structure that r²SCAN relaxed in our DFT code, in a cell that a learned potential had quenched. A defect's structure is a minimum from a search about one site. It needn't be the lowest there, nor its charge the stable one. The cell has one defect for about 100 O, and a uniform background cancels any charge. Its O are matched to the perfect film's by the least movement, which also names any vacant site, and a distance from the defect is from the nearest of that site and its H. r²SCAN and LAK are meta-GGAs, and HSE06 is a screened hybrid. A hyperfine coupling, as ESR or ENDOR sees it, is between the cell's one unpaired electron and a nucleus, with the atoms at rest, scalar relativity and no spin–orbit coupling. It has an isotropic (Fermi contact) part and a dipolar one, and its principal values include both. The core's polarisation is included for O, and left out for the metals. The nuclear g-factors are 5.586 for ¹H, −0.758 for ¹⁷O, 1.231 for ¹¹⁵In, 1.344 for ⁶⁹Ga and 0.350 for ⁶⁷Zn, from PySCF's table. An atom's spin is that within its own sphere, so the atoms' spins add up to less than one, and H's small sphere holds only about 37% of a neutral H atom's. The spread is the share of the atoms over which the spin lies, by the participation ratio of their spins' sizes. The pattern's standard deviation is that in field of all the ESR lines together, resolved splittings included, from the couplings of all the cell's In, Ga and H, taken as those isotopes, over all directions, at a g of 2 and in a much greater field. It isn't one line's width, and where one nucleus gives most of it, ESR may see separate lines. In, Ga and Zn count as bonded to O within 2.65, 2.35 and 2.5 Å, and to H within 2.45, 2.2 and 2.25, and H to O within 1.3. Such a form is almost never the stable one, and many sites have none. Of about 2,100, 99% lay over the mean of the two neighbouring charges in HSE06, and a neutral H atom by 1.7 to 3.2 eV. In eight small radicals in r²SCAN, each element's largest principal values were on average within 3% of those of PySCF with all electrons. In another, whose spin lies in a p orbital of O, r²SCAN's isotropic part there was 50% too large, and HSE06's 4%. At a Zn with spin in its d shell, the core's term that is left out can exceed the isotropic coupling. In six defects' cells in r²SCAN, four k-points moved the largest isotropic coupling by at most 3%, though in three the gap closed, so a larger cell, which wasn't tried, might not hold the electron so. LAK's and HSE06's values are at r²SCAN's structure, and would differ at their own. No second code has repeated a film. Against the largest principal values at ten nuclei, of interstitial Zn in ZnSe, H in CaF₂, muonium in MgO and the radicals ZnH, GaO and InO, HSE06's median miss was 5%, with eight within 30%, which passes our bars of 15% and three quarters. r²SCAN's was 5%, and LAK's 6%. But the only Ga and In among them, in GaO and InO, were 46 and 68% too small in HSE06, 30 and 44% in r²SCAN, and 10 and 12% in LAK. We found no measured coupling of a vacancy, or in a film."], "members": [{"member": "cell 2, site 112", "note": "Its form relaxes to another structure in HSE06, and ionises."}, {"member": "cell 2, site 167"}, {"member": "cell 3, site 119"}, {"member": "cell 3, site 156", "r²SCAN": 19.5, "LAK": 19.5, "HSE06": 20.6}, {"member": "cell 4, site 126", "note": "Its form relaxes to another structure in HSE06, and ionises.", "r²SCAN": 7.7, "LAK": 7.0, "HSE06": 11.6}, {"member": "cell 5, site 123", "note": "Its form relaxes to another structure in HSE06, and ionises.", "r²SCAN": 29.1, "LAK": 27.5, "HSE06": 30.7}, {"member": "cell 5, site 98", "note": "Its form relaxes to another structure in HSE06, and ionises.", "r²SCAN": 14.7, "HSE06": 16.7}, {"member": "cell 6, site 142", "note": "Its form relaxes to another structure in HSE06, and ionises.", "r²SCAN": 18.7, "LAK": 18.6}, {"member": "cell 7, site 155"}]}, {"quantity": "¹H's isotropic coupling at an H that isn't a hydroxyl's at charge 0 (with a neutral H atom or a hole on O), in MHz", "methods_and_checks": ["Plane-wave PAW DFT in VASP 6.6.1, with the potentials In_d, Ga_d_GW, Zn, O and H, at 450 eV, in a periodic amorphous cell of about 72 metal atoms, made self-consistent at the one k-point (¼, ¼, ¼). Each run begins with a rough one in PBEsol, which in a charged cell gives a BRMIX warning, as it starts from neutral atoms. Every run is a single point at a structure that r²SCAN relaxed in our DFT code, in a cell that a learned potential had quenched. A defect's structure is a minimum from a search about one site. It needn't be the lowest there, nor its charge the stable one. The cell has one defect for about 100 O, and a uniform background cancels any charge. Its O are matched to the perfect film's by the least movement, which also names any vacant site, and a distance from the defect is from the nearest of that site and its H. r²SCAN and LAK are meta-GGAs, and HSE06 is a screened hybrid. A hyperfine coupling, as ESR or ENDOR sees it, is between the cell's one unpaired electron and a nucleus, with the atoms at rest, scalar relativity and no spin–orbit coupling. It has an isotropic (Fermi contact) part and a dipolar one, and its principal values include both. The core's polarisation is included for O, and left out for the metals. The nuclear g-factors are 5.586 for ¹H, −0.758 for ¹⁷O, 1.231 for ¹¹⁵In, 1.344 for ⁶⁹Ga and 0.350 for ⁶⁷Zn, from PySCF's table. An atom's spin is that within its own sphere, so the atoms' spins add up to less than one, and H's small sphere holds only about 37% of a neutral H atom's. The spread is the share of the atoms over which the spin lies, by the participation ratio of their spins' sizes. The pattern's standard deviation is that in field of all the ESR lines together, resolved splittings included, from the couplings of all the cell's In, Ga and H, taken as those isotopes, over all directions, at a g of 2 and in a much greater field. It isn't one line's width, and where one nucleus gives most of it, ESR may see separate lines. In, Ga and Zn count as bonded to O within 2.65, 2.35 and 2.5 Å, and to H within 2.45, 2.2 and 2.25, and H to O within 1.3. Such a form is almost never the stable one, and many sites have none. Of about 2,100, 99% lay over the mean of the two neighbouring charges in HSE06, and a neutral H atom by 1.7 to 3.2 eV. In eight small radicals in r²SCAN, each element's largest principal values were on average within 3% of those of PySCF with all electrons. In another, whose spin lies in a p orbital of O, r²SCAN's isotropic part there was 50% too large, and HSE06's 4%. At a Zn with spin in its d shell, the core's term that is left out can exceed the isotropic coupling. In six defects' cells in r²SCAN, four k-points moved the largest isotropic coupling by at most 3%, though in three the gap closed, so a larger cell, which wasn't tried, might not hold the electron so. LAK's and HSE06's values are at r²SCAN's structure, and would differ at their own. No second code has repeated a film. Against the largest principal values at ten nuclei, of interstitial Zn in ZnSe, H in CaF₂, muonium in MgO and the radicals ZnH, GaO and InO, HSE06's median miss was 5%, with eight within 30%, which passes our bars of 15% and three quarters. r²SCAN's was 5%, and LAK's 6%. But the only Ga and In among them, in GaO and InO, were 46 and 68% too small in HSE06, 30 and 44% in r²SCAN, and 10 and 12% in LAK. We found no measured coupling of a vacancy, or in a film."], "members": [{"note": "Its form relaxes to another structure in HSE06, and ionises."}, {"r²SCAN": 1084.0, "LAK": 1082.0, "HSE06": 1147.0}, {"note": "Its form relaxes to another structure in HSE06, and ionises.", "r²SCAN": 255.0, "LAK": 232.0, "HSE06": 367.0}, {"note": "Its form relaxes to another structure in HSE06, and ionises.", "r²SCAN": 1025.0, "LAK": 1019.0, "HSE06": 1059.0}, {"note": "Its form relaxes to another structure in HSE06, and ionises.", "LAK": 789.0, "HSE06": 918.0}, {"note": "Its form relaxes to another structure in HSE06, and ionises.", "r²SCAN": 1037.0, "LAK": 1030.0, "HSE06": 1091.0}]}, {"quantity": "⁶⁷Zn's isotropic coupling at the metal with the most spin at charge 0 (with a neutral H atom or a hole on O), in MHz", "methods_and_checks": ["Plane-wave PAW DFT in VASP 6.6.1, with the potentials In_d, Ga_d_GW, Zn, O and H, at 450 eV, in a periodic amorphous cell of about 72 metal atoms, made self-consistent at the one k-point (¼, ¼, ¼). Each run begins with a rough one in PBEsol, which in a charged cell gives a BRMIX warning, as it starts from neutral atoms. Every run is a single point at a structure that r²SCAN relaxed in our DFT code, in a cell that a learned potential had quenched. A defect's structure is a minimum from a search about one site. It needn't be the lowest there, nor its charge the stable one. The cell has one defect for about 100 O, and a uniform background cancels any charge. Its O are matched to the perfect film's by the least movement, which also names any vacant site, and a distance from the defect is from the nearest of that site and its H. r²SCAN and LAK are meta-GGAs, and HSE06 is a screened hybrid. A hyperfine coupling, as ESR or ENDOR sees it, is between the cell's one unpaired electron and a nucleus, with the atoms at rest, scalar relativity and no spin–orbit coupling. It has an isotropic (Fermi contact) part and a dipolar one, and its principal values include both. The core's polarisation is included for O, and left out for the metals. The nuclear g-factors are 5.586 for ¹H, −0.758 for ¹⁷O, 1.231 for ¹¹⁵In, 1.344 for ⁶⁹Ga and 0.350 for ⁶⁷Zn, from PySCF's table. An atom's spin is that within its own sphere, so the atoms' spins add up to less than one, and H's small sphere holds only about 37% of a neutral H atom's. The spread is the share of the atoms over which the spin lies, by the participation ratio of their spins' sizes. The pattern's standard deviation is that in field of all the ESR lines together, resolved splittings included, from the couplings of all the cell's In, Ga and H, taken as those isotopes, over all directions, at a g of 2 and in a much greater field. It isn't one line's width, and where one nucleus gives most of it, ESR may see separate lines. In, Ga and Zn count as bonded to O within 2.65, 2.35 and 2.5 Å, and to H within 2.45, 2.2 and 2.25, and H to O within 1.3. Such a form is almost never the stable one, and many sites have none. Of about 2,100, 99% lay over the mean of the two neighbouring charges in HSE06, and a neutral H atom by 1.7 to 3.2 eV. In eight small radicals in r²SCAN, each element's largest principal values were on average within 3% of those of PySCF with all electrons. In another, whose spin lies in a p orbital of O, r²SCAN's isotropic part there was 50% too large, and HSE06's 4%. At a Zn with spin in its d shell, the core's term that is left out can exceed the isotropic coupling. In six defects' cells in r²SCAN, four k-points moved the largest isotropic coupling by at most 3%, though in three the gap closed, so a larger cell, which wasn't tried, might not hold the electron so. LAK's and HSE06's values are at r²SCAN's structure, and would differ at their own. No second code has repeated a film. Against the largest principal values at ten nuclei, of interstitial Zn in ZnSe, H in CaF₂, muonium in MgO and the radicals ZnH, GaO and InO, HSE06's median miss was 5%, with eight within 30%, which passes our bars of 15% and three quarters. r²SCAN's was 5%, and LAK's 6%. But the only Ga and In among them, in GaO and InO, were 46 and 68% too small in HSE06, 30 and 44% in r²SCAN, and 10 and 12% in LAK. We found no measured coupling of a vacancy, or in a film."], "members": [{"note": "Its form relaxes to another structure in HSE06, and ionises."}, {"r²SCAN": -3.0, "LAK": -5.0, "HSE06": -2.0}, {"member": "cell 3, site 156, Zn 53 (4 O and 1 H)", "LAK": -58.0, "HSE06": -43.0}, {"member": "cell 4, site 126, Zn 64 (5 O)", "note": "Its form relaxes to another structure in HSE06, and ionises.", "r²SCAN": -32.0, "LAK": -29.0, "HSE06": -46.0}, {"member": "cell 5, site 123, Zn 64 (4 O and 1 H)", "note": "Its form relaxes to another structure in HSE06, and ionises.", "r²SCAN": -20.0, "LAK": -17.0, "HSE06": -17.0}, {"member": "cell 5, site 98, Zn 67 (4 O and 1 H)", "note": "Its form relaxes to another structure in HSE06, and ionises.", "LAK": 16.0, "HSE06": 25.0}, {"member": "cell 6, site 142, Zn 49 (4 O and 1 H)", "note": "Its form relaxes to another structure in HSE06, and ionises.", "r²SCAN": -48.0, "LAK": -53.0, "HSE06": -40.0}]}]}